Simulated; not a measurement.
{"material": "5 layers of WSe₂, stacked as AbA BcB AbA BaB AcA", "series": ["5 layers of WSe₂: the stacking changes"], "method": "Plane-wave PAW DFT in VASP, with static nuclei and a dipole correction, for a free-standing stack. It's relaxed in r²SCAN+rVV10 at 380 eV and 12×12 k-points, and again in each of rev-vdW-DF2, optB86b-vdW and LDA, on that method's own lattice. The lattice is the lone layer's. HSE06-D3(BJ) gives single points on the r²SCAN+rVV10 structures, at 350 eV and 6×6 k-points. Levels are generalised Kohn–Sham ones, on the mesh and the lines of symmetry, or for HSE06 on its mesh and at the main method's edges and valleys. Spin–orbit coupling is left out unless it's named, and starts with spin were tried in r²SCAN+rVV10. Each layer's type of structure is assumed, and it may never have been made in that form. The stacking is chosen, and keeps its threefold symmetry. It needn't be the lowest. The FFT grids are set by hand, so that compared runs share them, and VASP warns wherever one is under its accurate size.", "definitions": "A stacking's letters are its planes' sites from the bottom, with capitals for the anions and a space between layers. Two layers are parallel if the sites run the same way from the first plane of each to its second. The binding energy is against the layers alone on the same lattice, per area of one interface, and a spacing is between the facing planes of atoms. The potential's step is the electrostatic potential in the vacuum above less that below, and so is positive where the dipole points up. An electron's vacuum level is that much higher below than above. The polarisation is the dipole per area, which is ε₀ times the step. The moved electrons are those that cross the middle of a gap as the layers are put together.", "known_errors": ["Against measurements, r²SCAN+rVV10's mean absolute error, as a share of their mean, is 16% for the steps of BN's and four dichalcogenides' parallel stacks of 2 to 6 layers (chiefly Wang et al., arXiv:2108.07659, and Cao et al., arXiv:2407.20303; 14 values, mostly too low; 18% in changes between like cases, with 13 of 16 the right way; mark met); 0.3% for hexagonal layers' lattice constants, against their bulk crystals' (11 values, mostly too high; 2.2% in changes between like cases, with 53 of 53 the right way; mark met); 1.6% for the distances between layers' middles, against their bulk crystals' (13 values, mostly too high; 3.4% in changes between like cases, with 67 of 67 the right way; mark met). The marks are our own, and were set beforehand.", "r²SCAN+rVV10's steps are 10% off measured ones in bilayers and 20% in thicker stacks, for BN and dichalcogenides. It puts MoS₂'s above those of WS₂, MoSe₂ and WSe₂, where the one study of all four puts it lowest.", "The LDA has no long-range dispersion. Its binding energies in an early sample of bilayers differ from r²SCAN+rVV10's by 34% (144 cases, mostly below, and 50% at worst).", "Band edges and gaps weren't checked against measurements. These methods' gaps, HSE06's included, are usually under a free layer's quasiparticle gap."], "layers": [{"layer": "WSe₂", "structure": "trigonal prismatic (H)", "r²SCAN+rVV10": {"own_lattice_constant_A": 3.303, "strain_percent": 0.0, "size_of_its_own_step_V": 0.0}}], "each_layer_against_the_one_below": ["parallel", "parallel", "antiparallel", "parallel"], "lattice_constant_A": {"r²SCAN+rVV10": 3.303, "rev-vdW-DF2": 3.299, "optB86b-vdW": 3.297, "LDA": 3.252}, "binding_energy_meV_per_A2": {"r²SCAN+rVV10": 22.04, "LDA": 12.68}, "spacings_from_the_bottom_A": {"r²SCAN+rVV10": [3.278, 3.271, 3.259, 3.279], "rev-vdW-DF2": [3.185, 3.186, 3.179, 3.186], "optB86b-vdW": [3.197, 3.198, 3.189, 3.199], "LDA": [3.079, 3.089, 3.073, 3.082]}, "potential's_step_mV": {"r²SCAN+rVV10": -47.2, "rev-vdW-DF2": -53.2, "optB86b-vdW": -50.7, "LDA": -67.5, "HSE06-D3(BJ)": -44.4}, "methods_agree_on_its_sign": "yes", "polarisation_pC_per_m": {"r²SCAN+rVV10": -0.418, "rev-vdW-DF2": -0.471, "optB86b-vdW": -0.449, "LDA": -0.598, "HSE06-D3(BJ)": -0.393}, "rise_of_the_mean_potential_at_the_atoms_from_each_layer_to_the_next_mV": {"r²SCAN+rVV10": [-38.7, 46.9, -0.2, -53.8], "rev-vdW-DF2": [-40.8, 50.6, -0.1, -61.1], "rev-vdW-DF2 with spin–orbit coupling": [-40.2, 49.6, -0.1, -60.0], "optB86b-vdW": [-39.3, 48.2, -0.1, -57.7], "LDA": [-49.5, 61.5, 0.1, -76.9], "HSE06": [-35.9, 44.3, -0.2, -51.4]}, "electrons_moved_up_across_each_gap_1e12_per_cm2": {"r²SCAN+rVV10": [1.35, -1.47, 0.0, 1.49]}, "gap_eV": {"r²SCAN+rVV10": 1.235, "rev-vdW-DF2": 1.046, "rev-vdW-DF2 with spin–orbit coupling": 0.935, "optB86b-vdW": 1.071, "LDA": 0.96, "HSE06": 1.629}, "valence_and_conduction_edges_against_the_vacuum_above_eV": {"r²SCAN+rVV10": [-5.098, -3.862], "rev-vdW-DF2": [-5.123, -4.077], "rev-vdW-DF2 with spin–orbit coupling": [-5.068, -4.133], "optB86b-vdW": [-5.084, -4.013], "LDA": [-5.109, -4.149], "HSE06": [-5.271, -3.642]}, "their_places": {"r²SCAN+rVV10": ["Γ, with 8%, 33%, 35%, 20% and 5% on the layers from the bottom", "0.53 of the way from Γ to K, with 6%, 16%, 38%, 33% and 8% on the layers from the bottom"], "rev-vdW-DF2 with spin–orbit coupling": ["Γ, with 8%, 36%, 34%, 18% and 4% on the layers from the bottom", "0.56 of the way from Γ to K, with 14%, 28%, 43%, 13% and 2% on the layers from the bottom"], "HSE06": ["Γ, with 7%, 32%, 35%, 20% and 5% on the layers from the bottom", "0.53 of the way from Γ to K, with 6%, 16%, 37%, 32% and 8% on the layers from the bottom"]}, "r²SCAN+rVV10_structure": {"cell_A": [[2.8606, -1.6516, 0.0], [2.8606, 1.6516, 0.0], [0.0, 0.0, 44.0]], "fractional_positions": {"Se": "0.0000 0.0000 0.1618; 0.0000 0.0000 0.2375; 0.3333 0.3333 0.3121; 0.3333 0.3333 0.3878; 0.0000 0.0000 0.4622; 0.0000 0.0000 0.5380; 0.3333 0.3333 0.6121; 0.3333 0.3333 0.6879; 0.0000 0.0000 0.7624; 0.0000 0.0000 0.8382", "W": "0.3333 0.3333 0.1996; 0.6667 0.6667 0.3500; 0.3333 0.3333 0.5001; 0.0000 0.0000 0.6500; 0.6667 0.6667 0.8003"}}, "run_times": ["r²SCAN+rVV10 relaxation in VASP, 3 runs (3 atoms): 64 to 112 s each on 8 vCPUs (AMD EPYC).", "r²SCAN+rVV10 relaxation in VASP (15 atoms): 814 s on 16 vCPUs (AMD EPYC).", "r²SCAN+rVV10 single point and bands in VASP (15 atoms): 426 s on 32 vCPUs (AMD EPYC).", "rev-vdW-DF2 relaxation in VASP, 2 runs (3 atoms): 71 to 74 s each on 8 vCPUs (AMD EPYC).", "rev-vdW-DF2 relaxation in VASP (15 atoms): 379 s on 16 vCPUs (AMD EPYC).", "rev-vdW-DF2 single point and bands in VASP (15 atoms): 170 s on 16 vCPUs (AMD EPYC).", "rev-vdW-DF2 single point and bands with spin–orbit coupling in VASP (15 atoms): 1,017 s on 32 vCPUs (Intel Xeon).", "optB86b-vdW relaxation in VASP, 2 runs (3 atoms): 71 to 81 s each on 8 vCPUs (AMD EPYC, Intel Xeon).", "optB86b-vdW relaxation in VASP (15 atoms): 414 s on 16 vCPUs (AMD EPYC).", "optB86b-vdW single point and bands in VASP (15 atoms): 169 s on 16 vCPUs (Intel Xeon).", "LDA relaxation in VASP, 2 runs (3 atoms): 26 to 29 s each on 8 vCPUs (AMD EPYC).", "LDA relaxation in VASP (15 atoms): 430 s on 16 vCPUs (AMD EPYC).", "LDA single point and bands in VASP (15 atoms): 365 s on 16 vCPUs (AMD EPYC).", "r²SCAN+rVV10 single points with spin in VASP (15 atoms): 1,374 s on 16 vCPUs (AMD EPYC).", "r²SCAN+rVV10 single points of the layers, together and alone, in VASP (15 atoms): 515 s on 16 vCPUs (Intel Xeon).", "HSE06-D3(BJ) single point in VASP (15 atoms): 1,044 s on 32 vCPUs (AMD EPYC)."]}